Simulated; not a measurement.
{"formula": "Cr2CoPt9", "space_group": "P4/mmm", "property": "orbital make-up of the electronic states", "method": {"name": "r²SCAN, with Löwdin's projections of the states", "program": "our DFT code", "known_error": "In our tests on 61 crystals, our DFT code and VASP agreed within 0.05 eV on a centre and 1 point on a share nine times in ten, but another choice of orbitals often changes a share by 10 to 60% of itself, and typically moves a centre by 0.1 eV, or by 0.3 for an early metal's d and 0.7 for a metal's p."}, "notes": ["Our DFT code projects the states on free atoms' orbitals, made orthogonal by Löwdin's method, and our own script averages over energy, so counts and shares are approximate.", "A shell's centre is the mean energy of the middle 80% of its filled states, over all its element's atoms, and its marks are the means around their 10% and 90% points. Its count includes its share of the bonds, so a formally empty shell has one too.", "Energies are from the Fermi level, and states are counted down to −12 eV, or −17 for Cr 3d. A shell may have gaps between its marks, so its centre is a mean and needn't be a level. Weight in a distant band can pull a mark far out, and the centre too.", "Densities of states are of both spins, and are converged to about 5%, except beside narrow peaks and in dips. Those at the Fermi level are averaged over about 0.1 eV, so beside a steep edge they take in its tail.", "The rest of the states lies in shells that aren't named, such as most elements' outer s, or in no orbital, as between the atoms. Most metals' empty p shells aren't projected on, so their neighbours' counts and shares take in part of that weight.", "These states are calculated without spin–orbit coupling, which would split Pt 5d.", "The remaining notes are on the crystal's structure and ground state.", "r²SCAN can give a metal moments that are too large, or that the real one lacks, and can choose the wrong order."], "structure": {"cell": {"a": 3.897, "c": 11.652}, "sites": [["Cr", "2g", 0, 0, 0.3324], ["Co", "1a", 0, 0, 0], ["Pt", "1c", 0.5, 0.5, 0], ["Pt", "2e", 0, 0.5, 0.5], ["Pt", "2h", 0.5, 0.5, 0.3316], ["Pt", "4i", 0, 0.5, 0.1645]], "relaxed_in": "r²SCAN", "starting_structure": "a calculated one from the Alexandria database"}, "values": {"filled_shells": {"Cr 3d": {"electrons_per_atom": 4.9, "centre_eV": -2.21, "lower_mark_eV": -5.4, "upper_mark_eV": -0.4}, "Co 3d": {"electrons_per_atom": 7.5, "centre_eV": -2.81, "lower_mark_eV": -5.2, "upper_mark_eV": -0.7}, "Pt 5d": {"electrons_per_atom": 9.0, "centre_eV": -3.66, "lower_mark_eV": -6.1, "upper_mark_eV": -1.0}}, "states_at_the_fermi_level_per_eV_per_atom": 1.06, "mean_states_per_eV_per_atom_in_ranges_from_the_fermi_level": {"−1.5 to 0 eV": 1.06, "−0.3 to 0 eV": 1.09, "0 to 0.3 eV": 1.06, "0 to 1.5 eV": 0.6}, "shares_at_the_fermi_level_percent": {"Pt 5d": 69, "Cr 3d": 18, "Co 3d": 5, "the rest": 7}, "states_at_the_fermi_level_per_eV_per_atom_of_its_element": {"Cr 3d": 1.13, "Co 3d": 0.7, "Pt 5d": 0.99}}, "ground_state": {"method": "r²SCAN", "program": "our DFT code", "energy_above_hull_meV_per_atom": 0, "magnetic_order": "antiferromagnetic"}, "notes_on_the_results": {"notes": ["Within 1.5 eV of the Fermi level the density of states, per eV and atom and averaged over about 0.1 eV, is highest (1.41) at −1.40 eV. Within 1.5 eV of the Fermi level it is lowest (0.21) at the upper end of that range."]}, "run_times": {"this_property": ["Our DFT code, r²SCAN single point with density of states (24 atoms, 7×7×7 k-mesh, 12×12×12 k-mesh for the density of states, spin-polarised): 4.4 min on 16 vCPUs (AMD EPYC)."]}}